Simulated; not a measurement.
{"material": "amorphous Fe₅₁Co₃₄Ta₁₅", "nominal_atomic_percent": {"Co": 34.0, "Fe": 51.0, "Ta": 15.0}, "how_its_cells_were_made": "The learned potential PET-OMat-S 1.0 cooled 4 melts of about 100 atoms (starting temperature 1800 to 2200 K) at 14 to 17 K/ps, with its pressure corrected to DFT's, to 45% of their starting temperature, and then to 300 K in a few ps. VASP, in r²SCAN at one k-point, with collinear spin from a ferromagnetic start, then relaxed each glass's atoms and volume at 0 K. So fast a quench leaves more disorder than a real glass has, and the composition may really crystallise or unmix.", "cell": "Number 4 of 4. One cell's values scatter about the glass's.", "atoms_in_the_cell": {"Co": 35, "Fe": 52, "Ta": 15}, "structure": {"method": "A learned potential's quench, relaxed in r²SCAN by VASP.", "cubic_cell_side_angstrom": 10.838, "positions_angstrom": {"Co": [[8.44, 10.09, 8.77], [3.26, 4.86, 2.13], [1.14, 3.96, 5.76], [0.37, 7.27, 9.55], [8.92, 0.63, 5.07], [10.52, 6.07, 0.64], [7.39, 6.08, 9.26], [1.57, 0.04, 8.54], [3.18, 8.17, 5.89], [6.87, 6.5, 2.64], [9.46, 2.55, 3.65], [3.07, 1.32, 3.92], [1.21, 4.25, 1.13], [1.6, 0.03, 2.36], [1.03, 5.0, 9.72], [2.26, 6.66, 0.32], [4.16, 0.17, 1.8], [2.01, 10.26, 6.08], [5.42, 2.57, 4.84], [9.6, 5.61, 9.3], [1.97, 8.89, 10.01], [5.28, 0.34, 3.79], [6.69, 4.85, 7.5], [3.51, 3.03, 6.33], [0.87, 6.83, 5.06], [1.19, 6.86, 2.35], [8.22, 5.35, 0.66], [4.36, 8.36, 10.48], [6.67, 0.73, 5.72], [9.22, 7.75, 8.04], [0.57, 0.39, 4.61], [7.07, 9.51, 0.1], [4.43, 4.53, 8.0], [5.21, 5.05, 3.45], [6.73, 0.41, 1.62]], "Fe": [[8.88, 7.88, 10.42], [7.56, 5.64, 4.94], [7.33, 1.73, 3.56], [5.19, 2.66, 2.54], [1.15, 8.88, 3.82], [3.45, 9.62, 4.04], [0.45, 5.85, 7.3], [3.29, 3.62, 4.05], [6.07, 3.73, 9.7], [2.81, 8.87, 1.59], [1.55, 1.74, 6.96], [7.47, 7.97, 4.37], [7.53, 4.2, 3.11], [0.94, 2.53, 3.68], [8.26, 8.79, 1.95], [1.37, 2.42, 9.84], [4.46, 6.66, 1.33], [8.33, 1.21, 7.32], [0.68, 0.25, 0.16], [8.27, 3.39, 8.67], [5.59, 9.14, 5.92], [6.02, 10.83, 7.82], [2.2, 3.99, 8.04], [5.37, 4.67, 5.71], [5.18, 10.55, 10.27], [9.87, 4.72, 4.87], [9.95, 4.28, 2.22], [7.36, 10.19, 3.84], [10.61, 9.51, 9.31], [7.94, 9.48, 6.4], [9.62, 9.15, 4.23], [3.17, 7.04, 3.49], [1.2, 4.95, 3.59], [10.14, 1.28, 9.02], [6.0, 2.53, 7.34], [6.66, 7.24, 0.46], [5.08, 2.06, 0.31], [1.06, 8.27, 7.23], [9.54, 7.3, 5.79], [4.94, 6.88, 7.28], [5.24, 7.08, 4.72], [10.72, 2.15, 1.29], [7.19, 7.11, 6.69], [9.98, 3.66, 10.51], [2.95, 0.07, 10.61], [5.07, 6.2, 9.69], [10.21, 2.33, 5.99], [5.9, 4.67, 1.06], [8.91, 5.26, 7.09], [9.08, 10.71, 0.18], [7.82, 3.21, 5.71], [10.64, 3.53, 8.04]], "Ta": [[3.91, 1.82, 8.82], [5.51, 8.83, 2.49], [4.11, 0.65, 6.14], [7.91, 2.67, 1.12], [6.52, 8.46, 8.72], [3.69, 9.49, 8.13], [2.73, 6.71, 8.63], [2.65, 2.19, 1.43], [9.71, 0.24, 2.62], [7.1, 1.26, 9.68], [9.52, 6.7, 3.11], [3.49, 4.31, 10.47], [0.08, 8.72, 1.11], [3.0, 5.66, 5.85], [10.37, 10.29, 6.8]]}}, "density": {"method": "The volume that VASP's r²SCAN gave after the learned potential's quench.", "known_error": "Against 31 measured amorphous metals it was 3% high on average, and its root-mean-square error in a change was 9%.", "g_per_cm3": 10.0}}